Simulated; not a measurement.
{"film": "amorphous Ga–Zn oxide (Ga:Zn = 1:5)", "defect": "an oxygen vacancy", "method": "Plane-wave PAW DFT in VASP 6.6.1, with the potentials In_d, Ga_d_GW, Zn, O and H, at 450 eV, in a periodic amorphous cell of about 72 metal atoms, made self-consistent at the one k-point (¼, ¼, ¼). Each run begins with a rough one in PBEsol, which in a charged cell gives a BRMIX warning, as it starts from neutral atoms. Every run is a single point at a structure that r²SCAN relaxed in our DFT code, in a cell that a learned potential had quenched. A defect's structure is a minimum from a search about one site. It needn't be the lowest there, nor its charge the stable one. The cell has one defect for about 100 O, and a uniform background cancels any charge. Its O are matched to the perfect film's by the least movement, which also names any vacant site, and a distance from the defect is from the nearest of that site and its H. r²SCAN and LAK are meta-GGAs, and HSE06 is a screened hybrid. A shift is a core electron's binding energy, as XPS sees it, less its element's mean in the perfect cell. An initial-state shift has no hole, and is that of the depth of r²SCAN's 1s level, for the metals too. A shift with the hole comes from the cost in total energy of taking an electron from one atom's O 1s, In 3d, Ga 2p or Zn 2p shell and out of the cell, while the valence electrons relax, without spin, and the atoms and the other core electrons are held. That cost less the 1s level's depth is set against its mean over eight O, or two atoms of that metal, drawn at random from the perfect cell, and the difference is added to the initial-state shift. A defect's cell is aligned with the perfect one on the levels of the half of the atoms that lie furthest from the defect. The atoms described are any hydroxyl's O, the nearest metal to any H on metal and, where electrons are trapped, the nearby metal or pair of metals whose spheres gain most s electrons in r²SCAN. Beside an H, those must also match the metals that hold the electrons in our DFT code. If that leaves no O or no metal, the most changed one is added, which is that within 4 Å whose 1s level the defect moves most, up or down. In, Ga and Zn count as bonded to O within 2.65, 2.35 and 2.5 Å, and to H within 2.45, 2.2 and 2.25, and H to O within 1.3.", "film's_making": "The film is modelled by 7 cubic, periodic and stoichiometric cells of 150 atoms, with no surface and no hydrogen of their own. A learned potential cooled each from a melt, at 30 K/ps from 1,900 to 700 K, at no pressure. Most compositions were cooled more slowly, but those like this one then tend to crystallise. 1 more of this film's cells was dropped for beginning to crystallise. r²SCAN relaxed the cells to zero pressure, though a cube keeps a shear stress of about 1 GPa, and aged them: it put a vacancy (neutral, and +2) or a proton at each O, or a hydride beside each metal atom, relaxed, undid that and relaxed again, and kept any form that was over 0.04 eV lower with no O–O or metal–metal bond. A wider search can still find lower ones. A sputtered or ALD film isn't made so, and its structure may differ.", "known_errors": "An initial-state shift can have the wrong sign beside a defect: in our first 450 or so defects, r²SCAN's hole added 0.4 to 1.0 eV at a hydroxyl, and took 0.3 to 1.0 eV from a metal with trapped electrons, 0.2 ± 0.1 from a hydride's metal and 0.1 ± 0.2 from an O beside a vacancy. Beside a charged defect that was alone, with no free carriers, the shifts would be roughly 0.2 eV higher for each positive charge and lower for each negative one, which can be 100% of them, and that isn't added. The few drawn atoms leave the zero of the shifts with a hole unsure by about 0.04 eV, or 8% of a shift of 0.5 eV. In five defects' cells, a cutoff of 600 eV or four k-points moved r²SCAN's shifts by at most 0.01 eV, or 2% of their mean size. Between gases, such shifts were within about 5% of those of PySCF with all electrons, though each metal had only two or three gases. No larger cell was tried, and no second code has repeated a film.", "lab_check": "Against hydroxyls' measured O 1s shifts in eight crystalline hydroxides and oxyhydroxides, r²SCAN's were 14% (0.16 eV) off on average, mostly too small, which passes our bar of 25%. LAK's and HSE06's were 12% off. In amorphous InGaZnO₄, ZnGa₂O₄ and ZnAl₂O₄, seven separations of O 1s from a metal's line, less the same in that metal's own oxide, were 92% (0.23 eV) off in r²SCAN, which misses that bar, though the sources themselves scatter by 0.1 to 0.3 eV. The shifts of metal–metal bonds in GaSe and InSe had the right sign and were 33% too small, but are too few for a test. No shift at a vacancy or a hydride was checked.", "series": "XPS shifts: oxygen vacancies in amorphous Ga–Zn oxide (Ga:Zn = 1:5)", "cell": {"name": "cell 2, site 72", "atoms_with_no_defect": "Ga12 Zn60 O78", "side_Å": 12.43, "film's_density_g/cm³": 5.27}, "charge": "0", "metals_about_the_vacant_site_in_the_perfect_film": "GaZn2", "atoms_within_4_Å_of_the_defect_or_described_below,_by_their_numbers_in_this_cell,_xyz_in_Å": "the vacant site: 0.00 0.00 0.00; Ga 0: -0.13 -0.85 1.30; Zn 66: 1.49 0.61 -0.13; Zn 23: -0.34 -0.94 -1.38; O 86: 1.14 2.43 0.38; O 95: -0.28 0.43 2.70; O 138: 1.40 -1.93 1.51; O 100: -1.67 -1.81 1.52; O 121: -0.96 0.05 -2.96; O 122: 0.89 -2.42 -1.83; Zn 41: -1.71 1.62 2.20; O 93: 2.76 0.60 -1.61; Ga 7: -0.32 3.24 -0.27; Zn 59: 2.15 -2.54 -0.45; O 145: -1.88 -2.28 -1.72; O 84: -1.96 2.84 0.53; O 73: 3.34 0.40 1.23; Zn 62: -2.04 -2.99 0.06; Zn 15: -1.80 1.81 -2.80; Zn 67: 2.69 -0.85 2.62; O 131: -0.72 3.27 -2.02", "atoms": [{"line": "O 1s of atom 86", "is": "the most changed O within 4 Å", "neighbours_(and_how_many_O_each_metal_has)": "Ga at 1.79 Å (4 O), Zn at 1.92 Å (3 O), Zn at 1.93 Å (4 O)", "from_the_defect_Å": 2.71, "in_the_perfect_film": "Ga at 1.79 Å (4 O), Zn at 1.92 Å (4 O), Zn at 1.93 Å (4 O)", "moved_from_there_Å": 0.23, "initial-state_shift_in_r²SCAN_eV": 0.06, "of_which_the_change_from_the_perfect_film_eV": 0.18, "shift_with_the_hole_eV": {"r²SCAN": 0.17, "LAK": 0.19, "HSE06": 0.17}}, {"line": "Ga 2p of atom 0", "is": "a metal with a share of the trapped electrons", "neighbours": "O at 1.83, 1.89 and 1.90 Å; nearest metal Zn at 2.60 Å", "from_the_defect_Å": 1.55, "in_the_perfect_film": "O at 1.81, 1.85, 1.86 and 1.86 Å; nearest metal Zn at 3.03 Å", "moved_from_there_Å": 0.31, "s_electrons_gained_in_r²SCAN": 0.05, "initial-state_shift_in_r²SCAN_eV": 0.28, "of_which_the_change_from_the_perfect_film_eV": 0.52, "shift_with_the_hole_eV": {"r²SCAN": -0.2, "LAK": -0.19, "HSE06": -0.21}}, {"line": "Zn 2p of atom 66", "is": "a metal with a share of the trapped electrons", "neighbours": "O at 1.92, 1.96 and 2.31 Å; nearest metal Ga at 2.60 Å", "from_the_defect_Å": 1.61, "in_the_perfect_film": "O at 1.93, 1.93, 1.96 and 2.08 Å; nearest metal Zn at 2.86 Å", "moved_from_there_Å": 0.35, "s_electrons_gained_in_r²SCAN": 0.05, "initial-state_shift_in_r²SCAN_eV": 1.02, "of_which_the_change_from_the_perfect_film_eV": 1.11, "shift_with_the_hole_eV": {"r²SCAN": 0.4, "LAK": 0.41, "HSE06": 0.35}}], "other_atoms_within_4_Å": {"columns": "the atom (and its neighbours), its distance from the defect in Å, its initial-state shift in r²SCAN, and the change in that from the perfect film, in eV", "rows": ["Zn 23 (3 O, was 4 O) 1.71 0.66 1.08", "O 95 (Ga2Zn) 2.74 0.23 0.03", "O 138 (GaZn3) 2.83 0.27 -0.07", "O 100 (GaZn2) 2.90 -0.32 -0.05", "O 121 (Zn4) 3.11 -0.04 0.10", "O 122 (Zn4) 3.16 -0.30 -0.01", "Zn 41 (4 O) 3.22 -0.20 0.09", "O 93 (GaZn2) 3.26 -0.07 0.08", "Ga 7 (4 O) 3.26 0.18 0.05", "Zn 59 (4 O) 3.36 0.29 -0.07", "O 145 (Zn4, was Zn5) 3.42 -0.44 -0.08", "O 84 (Ga2Zn2) 3.49 0.51 0.06", "O 73 (GaZn3) 3.58 0.22 -0.16", "Zn 62 (4 O) 3.62 -0.41 -0.07", "Zn 15 (4 O) 3.79 -0.64 0.07", "Zn 67 (4 O) 3.85 -0.09 -0.07", "O 131 (GaZn2) 3.91 0.06 0.03"]}, "initial-state_shifts_in_r²SCAN_of_the_cell's_77_O": {"mean_change_from_the_perfect_film_of_the_11_within_4_Å_eV": 0.01, "greatest_eV": {"here": 0.83, "at_the_same_sites_in_the_perfect_film": 0.72}, "number_over_+0.8_eV": {"here": 1, "at_the_same_sites_in_the_perfect_film": 0}}, "mean_seconds_for_one_hole_on_16_vCPUs,_with_the_last_two_starting_from_r²SCAN's_orbitals": {"the start in PBEsol": 190, "r²SCAN": 205, "LAK": 268, "HSE06": 1878}, "run_times": ["r²SCAN ground state, with core levels and field gradients, in VASP, 2 runs (149 to 150 atoms): 541 to 567 s each on 16 vCPUs (AMD EPYC).", "single points with a core hole in r²SCAN, then LAK, then HSE06, in VASP, 3 runs (149 atoms): 2,481 to 2,633 s each on 16 vCPUs (AMD EPYC, Intel Xeon).", "LAK ground state, with core levels and field gradients, in VASP (149 atoms): 483 s on 16 vCPUs (AMD EPYC).", "HSE06 ground state, with core levels and field gradients, in VASP (149 atoms): 2,806 s on 16 vCPUs (AMD EPYC)."]}